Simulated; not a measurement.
{"formula": "Cu4O3", "space_group": "I4_1/amd", "property": "relaxed structure and ground state", "method": {"name": "LAK", "program": "VASP 6.6.1", "in_general": "The crystal is relaxed with density functional theory in VASP, a plane-wave PAW code, using LAK, a meta-GGA functional, with spin. DFT starts from a learned potential's guess (PET-MAD or PET-OMat) where that lies near the starting structure, and from the starting structure too where the guess goes far. A few collinear magnetic orders are tried wherever a moment survives, and the relaxation keeps the starting symmetry unless such an order lowers it. All this is at 0 K, for perfectly ordered crystals, without zero-point energy, spin–orbit coupling, a Hubbard U or long-range dispersion forces. VASP gives the energies, forces and stresses, and our own optimiser moves the atoms and the cell, with the stress corrected for the finite cutoff."}, "structure": {"origin_choice": 2, "cell": {"a": 5.923, "c": 9.949}, "sites": [["Cu", "8c", 0, 0, 0], ["Cu", "8d", 0, 0, 0.5], ["O", "4a", 0, 0.75, 0.125], ["O", "8e", 0, 0.25, 0.1368]], "relaxed_in": "LAK", "starting_structure": "a measured one from the Crystallography Open Database", "before_relaxation": {"space_group": "I4_1/amd", "origin_choice": 2, "cell": {"a": 5.837, "c": 9.932}, "sites": [["Cu", "8c", 0, 0, 0], ["Cu", "8d", 0, 0, 0.5], ["O", "4a", 0, 0.75, 0.125], ["O", "8e", 0, 0.25, 0.1327]]}}, "values": {"volume_Å3_per_atom": 12.46, "density_g_per_cm3": 5.75, "formation_energy_eV_per_atom": -0.812, "band_gap_eV": 0.82, "least_direct_gap_eV": 0.86, "magnetic_order": "antiferromagnetic", "net_spin_moment_μB_per_formula_unit": 0.0, "largest_atomic_spin_moment_μB": 0.63}, "measured": ["Measured at an unlisted temperature: a = 5.837 Å and c = 9.932 Å (O’Keeffe and Bovin, American Mineralogist 63, 180, 1978; COD 9000603). The relaxed volume is 3.1% larger. In the measured cell, the relaxed fractional coordinates put every atom within 0.05 Å of its measured place."], "notes_on_the_results": {"notes": ["Relaxed Cu₄O₃: space group I4_1/amd, 14 atoms in the primitive cell, 12.46 Å³ per atom, 5.75 g/cm³", "Neighbours: Cu1 has 4 O (2 at 1.93 and 2 at 2.01 Å) [CuO₄ square, angles 83 to 97°]. Cu2 has 2 O at 1.86 Å (180° apart). O1 has 4 Cu at 1.93 Å. O2 has 4 Cu (2 at 1.86 and 2 at 2.01 Å). The shortest Cu–Cu distance is 2.96 Å.", "Formation energy: −0.812 eV per atom, from fcc Cu (space group Fm-3m) and O₂ molecules.", "Magnetism: antiferromagnetic, with no net moment. Spins are opposed in half of the Cu1–Cu1 pairs at 2.96 Å and in 3/4 at 3.25 Å. The moments within atomic spheres, whose radii are about 0.4 of each atom's shortest bond and so grow with it, are Cu1 ±0.63; O2 ±0.15 and 0.00 μB.", "This is the lowest state found from nine collinear starts. On the structure relaxed from parallel spins, rougher runs with fewer k-points give the states these energies in meV per magnetic atom, by the share of Cu1–Cu1 pairs that are opposed: this order (half at 2.96 Å, 3/4 at 3.25 Å and half at 5.79 Å), −13.3; half at 2.96 Å, 1/4 at 3.25 Å and half at 5.79 Å, −10.2; all at 2.96 Å, half at 3.25 Å and all at 5.79 Å, −9.0; half at 2.96 Å, half at 3.25 Å and half at 5.79 Å, −4.4; parallel, 0. With each relaxed and with the full k-points, this state lies 16.7 meV per magnetic atom below parallel spins. The list leaves out further states, from −2.3 up. The atoms that count as magnetic here are half of the Cu.", "This order strains the crystal by up to 0.2% and shifts atoms by up to 0.01 Å, which is averaged out in the structure above.", "Band gap (LAK): 0.82 eV, indirect. The least direct gap is 0.86 eV. That is in the zone of the magnetic cell, which is twice as large as the crystal's primitive cell and folds its bands."]}, "run_times": {"this_calculation": ["VASP, LAK single point, 9 runs (light settings): from 96 s (14 atoms, 75 k-points) to 12 min (28 atoms, 32 k-points, spin-polarised) on 4 vCPUs (Intel Xeon), summing to 47 min.", "VASP, LAK single point, 5 runs (spin-polarised): from 3.2 min (14 atoms, 5×5×5 k-mesh) to 12 min (28 atoms, 64 k-points) on 16 vCPUs (AMD EPYC), summing to 33 min.", "The learned potential PET-OMat, finite-difference Hessian to precondition DFT's relaxation, 2 runs: 9 s (14 atoms) and 9 s (28 atoms) on 4 vCPUs (AMD EPYC).", "VASP, LAK relaxation, 2 runs (spin-polarised): 5.7 min (14 atoms, 75 k-points, 5 steps) and 35 min (28 atoms, 32 k-points, 6 steps) on 16 vCPUs (AMD EPYC).", "VASP, LAK single point with band energies (28 atoms, 64 k-points, bands at 117 k-points, spin-polarised): 59 min on 16 vCPUs (AMD EPYC).", "Together these used 38 vCPU-hours."]}}